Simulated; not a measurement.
{"formula": "CsVCl3", "space_group": "P6_3/mmc", "property": "band gap", "method": {"name": "HSE06, without phonons or spin–orbit coupling", "program": "dft", "known_error": "In our tests on 44 magnetic insulators of 3d metals, HSE06 missed the measured gap, mostly an edge of absorption, by 0.7 eV on average, and was usually too wide."}, "notes": ["Whether the gap is direct is judged in the zone of the magnetic cell, which is twice as large as the crystal's primitive cell and folds its bands.", "Excitations within a partly filled d shell can absorb light far below this gap.", "The remaining notes are on the crystal's structure and ground state.", "r²SCAN+U+rVV10 can choose the wrong magnetic order, or give one to a crystal that really has none."], "structure": {"cell": {"a": 7.182, "c": 6.005}, "sites": [["Cs", "2c", "1/3", "2/3", 0.25], ["V", "2a", 0, 0, 0], ["Cl", "6h", 0.8404, 0.6808, 0.25]], "relaxed_in": "r²SCAN+U+rVV10 (U = 1 eV on V)", "starting_structure": "a measured one from the Crystallography Open Database"}, "values": {"band_gap_eV": 4.36, "gap_type": "indirect", "least_direct_gap_eV": 4.43, "sizes_of_the_largest_moments_within_atomic_spheres_μB": {"V": 2.44}}, "measured": ["Measured: ordered moment 1.9 μB (CsNiCl3 type, single crystal, for V, extrapolated to 0 K).", "Measured: ordered moment 1.97 μB (for V, extrapolated to 0 K, by neutron scattering).", "Measured: ordered moment 1.97 μB (for V, neutron diffraction)."], "ground_state": {"method": "r²SCAN+U+rVV10", "program": "dft", "energy_above_hull_meV_per_atom": 0, "band_gap_eV": 3.33, "magnetic_order": "antiferromagnetic"}, "notes_on_the_results": {"notes": ["The remaining notes are on the crystal's structure and ground state.", "An estimate puts this formula's other structure higher. It rests on a stored DFT result in the DFT code's r²SCAN+U, shifted by a fit to the scale of the DFT code's r²SCAN+U+rVV10. Only the shift depends on a structure that a learned potential relaxed."]}, "run_times": {"this_property": ["HSE06 single point with band energies (20 atoms, 12 k-points, bands at 8 k-points, spin-polarised): 64 s on 16 vCPUs (AMD EPYC)."]}}